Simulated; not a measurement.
{"material": "amorphous La₀.₇Ga₀.₃O₁.₅ on GaN", "family": "amorphous insulators on GaN and silicon carbide", "design": {"channel": "GaN", "host": "La", "guest": "Ga", "share": 0.3, "nitrogen": 0}, "what": "one periodic stack of amorphous La₀.₇Ga₀.₃O₁.₅ and GaN(0001), with two interfaces", "formula": "Ga132La28H18N120O69", "method": "Quenched from the melt with the learned potential PET-MAD, and partly relaxed in r²SCAN with the channel's inner planes held. The barriers use this stack's line-up, HSE06 edges for the channel, and dielectric-dependent PBE0 edges for the vibrating glass. The channel is two mirrored halves, whose backs are capped with hydrogen and face each other across a gap.", "check_against_measurements": {"summary": "Barriers for holes were compared with 18 photoemission values from three groups, mostly of simple oxides on GaN. A change of insulator within one group's values was 0.63 eV off, against 1.03 eV for predicting no change, but among the metal oxides alone it was hardly better than predicting no change. Barriers for electrons failed the same check (1.6 eV off, no better than no change), and oxynitrides, the interface's own dipole and the other properties are unchecked.", "properties": {"barrier for holes": {"bar": "missed, with an error in a change of 0.63 eV, where 0.5 was allowed and predicting no change gives 1.03", "least_change_taken_as_resolved": "0.65 eV"}}, "failed": {"barrier for electrons": "an error in a change of 1.63 eV, against a bar of 0.50 and 1.60 for predicting no change"}}, "known_limit": "Against 12 measured cases on GaN and SiC, ten of this method's conduction edges were within about 0.8 eV, as often high as low. MgO's was about 3 eV too low, and that of an oxide of Al and Ti 1.5 eV too high. So a change in the barrier for electrons between insulators was no better than predicting none.", "caveats": ["By our own rule, a cell is partly crystallised if its cations' strongest Bragg peak is over half a perfect crystal's. Glassy ones have 0.15 to 0.4 of it, and some lie between.", "The hybrid's gaps of these glasses can miss those of real films by about 2 eV either way. Silica's is 9.9 eV against a measured 8.9 (Afanas'ev and Stesmans, 2000), and MgO's barriers on GaN are 2.3 eV for holes and 0.1 for electrons, against a measured 1.2 and 2.8 (Supardan and colleagues, 2019)."], "against_photoemission": "This very pair wasn't compared. In the check's La₂O₃ on GaN, the barrier for holes is 0.97 eV below one group's measured value. This design may miss by another amount.", "quench_ps": 14.1, "partly_crystallised": false, "strongest_bragg_peak_of_the_cations": 0.207, "barriers_ev": {"electrons": 1.487, "holes": 0.665}, "r2scan_gap_at_one_k_point_ev": 2.302, "largest_force_left_ev_angstrom": 0.071, "structure_from_learned_potential": {"lattice_angstrom": [[9.567, 5.524, 0.0], [-9.567, 5.524, 0.0], [0.0, 0.0, 46.55]], "sites_fractional": [["Ga", 0.0038, 0.5, 0.601], ["Ga", 0.1737, 0.8353, 0.6045], ["Ga", 0.0046, 0.001, 0.6048], ["Ga", 0.1682, 0.3288, 0.6006], ["Ga", 0.3307, 0.6603, 0.6035], ["Ga", 0.3388, 0.1737, 0.6045], ["Ga", 0.4999, 0.5024, 0.5908], ["Ga", 0.6615, 0.8339, 0.6054], ["Ga", 0.504, 0.0049, 0.6027], ["Ga", 0.6751, 0.3366, 0.6], ["Ga", 0.837, 0.6701, 0.6029], ["Ga", 0.836, 0.1661, 0.6026], ["N", 0.1692, 0.6675, 0.5887], ["N", 0.337, 0.0059, 0.5903], ["N", 0.1698, 0.1633, 0.5885], ["N", 0.3308, 0.4969, 0.5868], ["N", 0.4973, 0.8331, 0.5897], ["N", 0.5062, 0.3365, 0.5878], ["N", 0.6691, 0.6714, 0.5889], ["N", 0.8334, 0.9972, 0.5907], ["N", 0.6713, 0.168, 0.5882], ["N", 0.8389, 0.5051, 0.5882], ["N", 0.0049, 0.8348, 0.59], ["N", 0.0011, 0.3317, 0.5882], ["Ga", 0.1672, 0.6675, 0.5471], ["Ga", 0.3334, 0.0003, 0.5477], ["Ga", 0.1667, 0.1651, 0.547], ["Ga", 0.3298, 0.5, 0.5449], ["Ga", 0.4998, 0.8333, 0.5476], ["Ga", 0.5, 0.3301, 0.5453], ["Ga", 0.6707, 0.6712, 0.5459], ["Ga", 0.8338, 0.9997, 0.5479], ["Ga", 0.6673, 0.1658, 0.5465], ["Ga", 0.8347, 0.5013, 0.5465], ["Ga", 0.0019, 0.8344, 0.5478], ["Ga", 0.9993, 0.3328, 0.5465], ["N", 0.0, 0.5, 0.5332], ["N", 0.1667, 0.8333, 0.5332], ["N", 0.0, 0.0, 0.5332], ["N", 0.1667, 0.3333, 0.5332], ["N", 0.3333, 0.6667, 0.5332], ["N", 0.3333, 0.1667, 0.5332], ["N", 0.5, 0.5, 0.5332], ["N", 0.6667, 0.8333, 0.5332], ["N", 0.5, 0.0, 0.5332], ["N", 0.6667, 0.3333, 0.5332], ["N", 0.8333, 0.6667, 0.5332], ["N", 0.8333, 0.1667, 0.5332], ["Ga", 0.0, 0.5, 0.4912], ["Ga", 0.1667, 0.8333, 0.4912], ["Ga", 0.0, 0.0, 0.4912], ["Ga", 0.1667, 0.3333, 0.4912], ["Ga", 0.3333, 0.6667, 0.4912], ["Ga", 0.3333, 0.1667, 0.4912], ["Ga", 0.5, 0.5, 0.4912], ["Ga", 0.6667, 0.8333, 0.4912], ["Ga", 0.5, 0.0, 0.4912], ["Ga", 0.6667, 0.3333, 0.4912], ["Ga", 0.8333, 0.6667, 0.4912], ["Ga", 0.8333, 0.1667, 0.4912], ["N", 0.1667, 0.6667, 0.4774], ["N", 0.3333, 1.0, 0.4774], ["N", 0.1667, 0.1667, 0.4774], ["N", 0.3333, 0.5, 0.4774], ["N", 0.5, 0.8333, 0.4774], ["N", 0.5, 0.3333, 0.4774], ["N", 0.6667, 0.6667, 0.4774], ["N", 0.8333, 1.0, 0.4774], ["N", 0.6667, 0.1667, 0.4774], ["N", 0.8333, 0.5, 0.4774], ["N", 0.0, 0.8333, 0.4774], ["N", 1.0, 0.3333, 0.4774], ["Ga", 0.1667, 0.6667, 0.4354], ["Ga", 0.3333, 1.0, 0.4354], ["Ga", 0.1667, 0.1667, 0.4354], ["Ga", 0.3333, 0.5, 0.4354], ["Ga", 0.5, 0.8333, 0.4354], ["Ga", 0.5, 0.3333, 0.4354], ["Ga", 0.6667, 0.6667, 0.4354], ["Ga", 0.8333, 1.0, 0.4354], ["Ga", 0.6667, 0.1667, 0.4354], ["Ga", 0.8333, 0.5, 0.4354], ["Ga", 0.0, 0.8333, 0.4354], ["Ga", 1.0, 0.3333, 0.4354], ["N", 0.0, 0.5, 0.4216], ["N", 0.1667, 0.8333, 0.4216], ["N", 0.0, 0.0, 0.4216], ["N", 0.1667, 0.3333, 0.4216], ["N", 0.3333, 0.6667, 0.4216], ["N", 0.3333, 0.1667, 0.4216], ["N", 0.5, 0.5, 0.4216], ["N", 0.6667, 0.8333, 0.4216], ["N", 0.5, 0.0, 0.4216], ["N", 0.6667, 0.3333, 0.4216], ["N", 0.8333, 0.6667, 0.4216], ["N", 0.8333, 0.1667, 0.4216], ["Ga", 0.0, 0.5, 0.3796], ["Ga", 0.1667, 0.8333, 0.3796], ["Ga", 0.0, 0.0, 0.3796], ["Ga", 0.1667, 0.3333, 0.3796], ["Ga", 0.3333, 0.6667, 0.3796], ["Ga", 0.3333, 0.1667, 0.3796], ["Ga", 0.5, 0.5, 0.3796], ["Ga", 0.6667, 0.8333, 0.3796], ["Ga", 0.5, 0.0, 0.3796], ["Ga", 0.6667, 0.3333, 0.3796], ["Ga", 0.8333, 0.6667, 0.3796], ["Ga", 0.8333, 0.1667, 0.3796], ["N", 0.1667, 0.6667, 0.3658], ["N", 0.3333, 1.0, 0.3658], ["N", 0.1667, 0.1667, 0.3658], ["N", 0.3333, 0.5, 0.3658], ["N", 0.5, 0.8333, 0.3658], ["N", 0.5, 0.3333, 0.3658], ["N", 0.6667, 0.6667, 0.3658], ["N", 0.8333, 1.0, 0.3658], ["N", 0.6667, 0.1667, 0.3658], ["N", 0.8333, 0.5, 0.3658], ["N", 0.0, 0.8333, 0.3658], ["N", 1.0, 0.3333, 0.3658], ["H", 0.3333, 1.0, 0.3439], ["H", 0.1667, 0.1667, 0.3439], ["H", 0.3333, 0.5, 0.3439], ["H", 0.5, 0.8333, 0.3439], ["H", 0.6667, 0.6667, 0.3439], ["H", 0.6667, 0.1667, 0.3439], ["H", 0.8333, 0.5, 0.3439], ["H", 0.0, 0.8333, 0.3439], ["H", 1.0, 0.3333, 0.3439], ["Ga", 0.9899, 0.4869, 0.9998], ["Ga", 0.1655, 0.8256, 0.001], ["Ga", 0.9931, 0.9977, 0.9984], ["Ga", 0.1665, 0.3299, 0.0006], ["Ga", 0.3291, 0.6635, 0.001], ["Ga", 0.3248, 0.1553, 0.0028], ["Ga", 0.499, 0.4934, 0.0031], ["Ga", 0.6613, 0.8207, 0.9979], ["Ga", 0.4986, 0.9952, 0.9992], ["Ga", 0.6598, 0.3296, 0.0033], ["Ga", 0.8369, 0.6647, 0.9969], ["Ga", 0.8302, 0.1569, 0.0025], ["N", 0.158, 0.6547, 0.0138], ["N", 0.3321, 0.9925, 0.0146], ["N", 0.1607, 0.1616, 0.0141], ["N", 0.333, 0.4981, 0.0141], ["N", 0.4986, 0.8281, 0.0134], ["N", 0.4921, 0.3242, 0.0154], ["N", 0.6686, 0.6594, 0.0133], ["N", 0.8256, 0.9882, 0.0139], ["N", 0.6634, 0.1628, 0.014], ["N", 0.8292, 0.497, 0.0138], ["N", 0.9995, 0.8324, 0.0124], ["N", 0.9984, 0.3264, 0.0142], ["Ga", 0.1655, 0.665, 0.0559], ["Ga", 0.3337, 0.9986, 0.0562], ["Ga", 0.1651, 0.1658, 0.056], ["Ga", 0.333, 0.5, 0.0562], ["Ga", 0.5007, 0.833, 0.0554], ["Ga", 0.499, 0.3322, 0.057], ["Ga", 0.6684, 0.6669, 0.0554], ["Ga", 0.8325, 0.9976, 0.0557], ["Ga", 0.6658, 0.1655, 0.0561], ["Ga", 0.8337, 0.5011, 0.0558], ["Ga", 0.9996, 0.8333, 0.0549], ["Ga", 0.0002, 0.3331, 0.056], ["N", 0.0, 0.5, 0.0695], ["N", 0.1667, 0.8333, 0.0695], ["N", 0.0, 0.0, 0.0695], ["N", 0.1667, 0.3333, 0.0695], ["N", 0.3333, 0.6667, 0.0695], ["N", 0.3333, 0.1667, 0.0695], ["N", 0.5, 0.5, 0.0695], ["N", 0.6667, 0.8333, 0.0695], ["N", 0.5, 0.0, 0.0695], ["N", 0.6667, 0.3333, 0.0695], ["N", 0.8333, 0.6667, 0.0695], ["N", 0.8333, 0.1667, 0.0695], ["Ga", 0.0, 0.5, 0.1116], ["Ga", 0.1667, 0.8333, 0.1116], ["Ga", 0.0, 0.0, 0.1116], ["Ga", 0.1667, 0.3333, 0.1116], ["Ga", 0.3333, 0.6667, 0.1116], ["Ga", 0.3333, 0.1667, 0.1116], ["Ga", 0.5, 0.5, 0.1116], ["Ga", 0.6667, 0.8333, 0.1116], ["Ga", 0.5, 0.0, 0.1116], ["Ga", 0.6667, 0.3333, 0.1116], ["Ga", 0.8333, 0.6667, 0.1116], ["Ga", 0.8333, 0.1667, 0.1116], ["N", 0.1667, 0.6667, 0.1253], ["N", 0.3333, 1.0, 0.1253], ["N", 0.1667, 0.1667, 0.1253], ["N", 0.3333, 0.5, 0.1253], ["N", 0.5, 0.8333, 0.1253], ["N", 0.5, 0.3333, 0.1253], ["N", 0.6667, 0.6667, 0.1253], ["N", 0.8333, 1.0, 0.1253], ["N", 0.6667, 0.1667, 0.1253], ["N", 0.8333, 0.5, 0.1253], ["N", 0.0, 0.8333, 0.1253], ["N", 1.0, 0.3333, 0.1253], ["Ga", 0.1667, 0.6667, 0.1674], ["Ga", 0.3333, 1.0, 0.1674], ["Ga", 0.1667, 0.1667, 0.1674], ["Ga", 0.3333, 0.5, 0.1674], ["Ga", 0.5, 0.8333, 0.1674], ["Ga", 0.5, 0.3333, 0.1674], ["Ga", 0.6667, 0.6667, 0.1674], ["Ga", 0.8333, 1.0, 0.1674], ["Ga", 0.6667, 0.1667, 0.1674], ["Ga", 0.8333, 0.5, 0.1674], ["Ga", 0.0, 0.8333, 0.1674], ["Ga", 1.0, 0.3333, 0.1674], ["N", 0.0, 0.5, 0.1811], ["N", 0.1667, 0.8333, 0.1811], ["N", 0.0, 0.0, 0.1811], ["N", 0.1667, 0.3333, 0.1811], ["N", 0.3333, 0.6667, 0.1811], ["N", 0.3333, 0.1667, 0.1811], ["N", 0.5, 0.5, 0.1811], ["N", 0.6667, 0.8333, 0.1811], ["N", 0.5, 0.0, 0.1811], ["N", 0.6667, 0.3333, 0.1811], ["N", 0.8333, 0.6667, 0.1811], ["N", 0.8333, 0.1667, 0.1811], ["Ga", 0.0, 0.5, 0.2232], ["Ga", 0.1667, 0.8333, 0.2232], ["Ga", 0.0, 0.0, 0.2232], ["Ga", 0.1667, 0.3333, 0.2232], ["Ga", 0.3333, 0.6667, 0.2232], ["Ga", 0.3333, 0.1667, 0.2232], ["Ga", 0.5, 0.5, 0.2232], ["Ga", 0.6667, 0.8333, 0.2232], ["Ga", 0.5, 0.0, 0.2232], ["Ga", 0.6667, 0.3333, 0.2232], ["Ga", 0.8333, 0.6667, 0.2232], ["Ga", 0.8333, 0.1667, 0.2232], ["N", 0.1667, 0.6667, 0.2369], ["N", 0.3333, 1.0, 0.2369], ["N", 0.1667, 0.1667, 0.2369], ["N", 0.3333, 0.5, 0.2369], ["N", 0.5, 0.8333, 0.2369], ["N", 0.5, 0.3333, 0.2369], ["N", 0.6667, 0.6667, 0.2369], ["N", 0.8333, 1.0, 0.2369], ["N", 0.6667, 0.1667, 0.2369], ["N", 0.8333, 0.5, 0.2369], ["N", 0.0, 0.8333, 0.2369], ["N", 1.0, 0.3333, 0.2369], ["H", 0.3333, 1.0, 0.2588], ["H", 0.1667, 0.1667, 0.2588], ["H", 0.3333, 0.5, 0.2588], ["H", 0.5, 0.8333, 0.2588], ["H", 0.6667, 0.6667, 0.2588], ["H", 0.6667, 0.1667, 0.2588], ["H", 0.8333, 0.5, 0.2588], ["H", 0.0, 0.8333, 0.2588], ["H", 1.0, 0.3333, 0.2588], ["La", 0.5773, 0.873, 0.7448], ["O", 0.5003, 0.9824, 0.9596], ["O", 0.7145, 0.6206, 0.6972], ["La", 0.8234, 0.8624, 0.6746], ["O", 0.8236, 0.0872, 0.8094], ["O", 0.189, 0.8188, 0.6436], ["O", 0.1724, 0.6786, 0.7011], ["O", 0.4815, 0.4627, 0.9626], ["O", 0.0381, 0.3688, 0.7547], ["O", 0.8116, 0.82, 0.8298], ["La", 0.6377, 0.2718, 0.882], ["La", 0.2451, 0.8786, 0.7328], ["O", 0.8121, 0.9879, 0.7165], ["O", 0.0765, 0.4029, 0.8086], ["La", 0.0212, 0.2579, 0.9248], ["O", 0.9419, 0.4434, 0.9609], ["Ga", 0.5442, 0.5474, 0.7175], ["Ga", 0.7647, 0.9033, 0.7998], ["O", 0.839, 0.1877, 0.6436], ["O", 0.0016, 0.4844, 0.6412], ["O", 0.013, 0.0021, 0.6443], ["O", 0.8535, 0.5611, 0.8002], ["Ga", 0.8247, 0.1496, 0.8464], ["O", 0.1891, 0.3548, 0.9608], ["La", 0.1917, 0.1782, 0.6749], ["La", 0.5776, 0.4633, 0.6575], ["O", 0.3437, 0.0937, 0.7543], ["O", 0.184, 0.8186, 0.9619], ["O", 0.6412, 0.8193, 0.6447], ["La", 0.2952, 0.6363, 0.8894], ["O", 0.4304, 0.3805, 0.6973], ["O", 0.398, 0.7864, 0.848], ["La", 0.1808, 0.0389, 0.7927], ["O", 0.4146, 0.5313, 0.9111], ["O", 0.0398, 0.8576, 0.7577], ["La", 0.1385, 0.9787, 0.9345], ["O", 0.4627, 0.9447, 0.7126], ["O", 0.7299, 0.9969, 0.8691], ["La", 0.8502, 0.3502, 0.7893], ["O", 0.1582, 0.0425, 0.8448], ["Ga", 0.349, 0.8322, 0.9421], ["O", 0.0655, 0.3252, 0.6926], ["La", 0.8484, 0.6163, 0.8482], ["O", 0.7857, 0.5113, 0.8956], ["La", 0.9522, 0.9725, 0.8689], ["La", 0.2459, 0.8925, 0.8595], ["Ga", 0.1472, 0.3193, 0.782], ["O", 0.3169, 0.7392, 0.7572], ["O", 0.3163, 0.4862, 0.7722], ["La", 0.6705, 0.6157, 0.9264], ["O", 0.4651, 0.2914, 0.908], ["O", 0.6763, 0.3401, 0.6398], ["Ga", 0.7756, 0.2851, 0.9501], ["O", 0.6377, 0.3214, 0.9619], ["O", 0.0065, 0.8021, 0.8802], ["La", 0.3072, 0.2778, 0.8658], ["O", 0.0462, 0.9653, 0.7046], ["O", 0.5693, 0.2734, 0.7912], ["O", 0.5307, 0.0276, 0.6423], ["O", 0.6983, 0.2388, 0.6945], ["O", 0.095, 0.474, 0.9109], ["La", 0.5323, 0.0682, 0.8102], ["Ga", 0.0945, 0.4235, 0.8477], ["La", 0.6837, 0.9575, 0.9267], ["O", 0.3213, 0.1461, 0.9628], ["La", 0.9978, 0.6139, 0.9234], ["O", 0.1335, 0.1427, 0.9013], ["O", 0.6558, 0.7868, 0.9591], ["O", 0.4793, 0.6709, 0.7122], ["O", 0.811, 0.4194, 0.7448], ["O", 0.7361, 0.7926, 0.8955], ["Ga", 0.962, 0.9736, 0.7402], ["O", 0.2616, 0.2705, 0.8079], ["Ga", 0.6757, 0.1887, 0.6573], ["O", 0.9953, 0.0227, 0.959], ["Ga", 0.3475, 0.5106, 0.9475], ["O", 0.5661, 0.8151, 0.8], ["O", 0.8179, 0.6606, 0.6423], ["La", 0.231, 0.5281, 0.7272], ["O", 0.2273, 0.8113, 0.9098], ["La", 0.5633, 0.2445, 0.7376], ["O", 0.3251, 0.6587, 0.9603], ["O", 0.4439, 0.1212, 0.8535], ["Ga", 0.0179, 0.3381, 0.6554], ["La", 0.4209, 0.8115, 0.6686], ["O", 0.3679, 0.235, 0.642], ["O", 0.9981, 0.2466, 0.8642], ["La", 0.8347, 0.6366, 0.7561], ["La", 0.2929, 0.6711, 0.8044], ["O", 0.8189, 0.1527, 0.963], ["O", 0.6663, 0.1162, 0.7602], ["O", 0.1502, 0.3081, 0.6394], ["O", 0.0841, 0.5862, 0.8526], ["La", 0.4908, 0.4336, 0.7981], ["O", 0.4716, 0.8331, 0.9117], ["O", 0.2874, 0.8966, 0.8081], ["O", 0.3289, 0.6257, 0.6413], ["O", 0.2847, 0.4759, 0.8528], ["La", 0.0096, 0.6597, 0.6683], ["La", 0.864, 0.2205, 0.7229], ["O", 0.75, 0.2628, 0.8386], ["O", 0.5923, 0.5218, 0.8445], ["O", 0.7943, 0.8516, 0.764], ["O", 0.8605, 0.668, 0.9571], ["La", 0.5906, 0.7485, 0.8548], ["Ga", 0.4671, 0.2947, 0.9466], ["O", 0.5854, 0.4954, 0.7518], ["O", 0.0654, 0.1356, 0.7628], ["O", 0.7697, 0.2224, 0.9135]]}, "structure_after_r2scan": {"lattice_angstrom": [[9.567, 5.524, 0.0], [-9.567, 5.524, 0.0], [0.0, 0.0, 46.55]], "sites_fractional": [["Ga", 0.0027, 0.5054, 0.6013], ["Ga", 0.1755, 0.8405, 0.6038], ["Ga", 0.0053, 0.0043, 0.6051], ["Ga", 0.1676, 0.3328, 0.6009], ["Ga", 0.3307, 0.6653, 0.604], ["Ga", 0.3413, 0.179, 0.6054], ["Ga", 0.5, 0.5036, 0.5937], ["Ga", 0.6621, 0.8378, 0.6057], ["Ga", 0.5046, 0.0076, 0.6029], ["Ga", 0.6743, 0.3383, 0.5978], ["Ga", 0.835, 0.671, 0.6038], ["Ga", 0.8365, 0.1702, 0.6035], ["N", 0.1693, 0.6712, 0.5885], ["N", 0.3392, 0.0112, 0.5901], ["N", 0.1712, 0.1678, 0.589], ["N", 0.3322, 0.5008, 0.5877], ["N", 0.4978, 0.8361, 0.5896], ["N", 0.505, 0.3385, 0.5872], ["N", 0.6682, 0.6735, 0.5894], ["N", 0.8347, 0.0018, 0.5908], ["N", 0.6721, 0.1685, 0.5877], ["N", 0.8389, 0.5091, 0.5876], ["N", 0.0039, 0.8368, 0.5902], ["N", 0.0006, 0.3361, 0.5885], ["Ga", 0.1673, 0.6679, 0.5472], ["Ga", 0.334, 0.0015, 0.5479], ["Ga", 0.1671, 0.1656, 0.5475], ["Ga", 0.3308, 0.5004, 0.5458], ["Ga", 0.4997, 0.8337, 0.5478], ["Ga", 0.4993, 0.3314, 0.5455], ["Ga", 0.6698, 0.6705, 0.5466], ["Ga", 0.8339, 0.0004, 0.5483], ["Ga", 0.6674, 0.1652, 0.5464], ["Ga", 0.8353, 0.5026, 0.5463], ["Ga", 0.0014, 0.8344, 0.5481], ["Ga", 0.9991, 0.3332, 0.5469], ["N", 0.0, 0.5, 0.5332], ["N", 0.1667, 0.8333, 0.5332], ["N", 0.0, 0.0, 0.5332], ["N", 0.1667, 0.3333, 0.5332], ["N", 0.3333, 0.6667, 0.5332], ["N", 0.3333, 0.1667, 0.5332], ["N", 0.5, 0.5, 0.5332], ["N", 0.6667, 0.8333, 0.5332], ["N", 0.5, 0.0, 0.5332], ["N", 0.6667, 0.3333, 0.5332], ["N", 0.8333, 0.6667, 0.5332], ["N", 0.8333, 0.1667, 0.5332], ["Ga", 0.0, 0.5, 0.4912], ["Ga", 0.1667, 0.8333, 0.4912], ["Ga", 0.0, 0.0, 0.4912], ["Ga", 0.1667, 0.3333, 0.4912], ["Ga", 0.3333, 0.6667, 0.4912], ["Ga", 0.3333, 0.1667, 0.4912], ["Ga", 0.5, 0.5, 0.4912], ["Ga", 0.6667, 0.8333, 0.4912], ["Ga", 0.5, 0.0, 0.4912], ["Ga", 0.6667, 0.3333, 0.4912], ["Ga", 0.8333, 0.6667, 0.4912], ["Ga", 0.8333, 0.1667, 0.4912], ["N", 0.1667, 0.6667, 0.4774], ["N", 0.3333, 1.0, 0.4774], ["N", 0.1667, 0.1667, 0.4774], ["N", 0.3333, 0.5, 0.4774], ["N", 0.5, 0.8333, 0.4774], ["N", 0.5, 0.3333, 0.4774], ["N", 0.6667, 0.6667, 0.4774], ["N", 0.8333, 1.0, 0.4774], ["N", 0.6667, 0.1667, 0.4774], ["N", 0.8333, 0.5, 0.4774], ["N", 0.0, 0.8333, 0.4774], ["N", 1.0, 0.3333, 0.4774], ["Ga", 0.1667, 0.6667, 0.4354], ["Ga", 0.3333, 1.0, 0.4354], ["Ga", 0.1667, 0.1667, 0.4354], ["Ga", 0.3333, 0.5, 0.4354], ["Ga", 0.5, 0.8333, 0.4354], ["Ga", 0.5, 0.3333, 0.4354], ["Ga", 0.6667, 0.6667, 0.4354], ["Ga", 0.8333, 1.0, 0.4354], ["Ga", 0.6667, 0.1667, 0.4354], ["Ga", 0.8333, 0.5, 0.4354], ["Ga", 0.0, 0.8333, 0.4354], ["Ga", 1.0, 0.3333, 0.4354], ["N", 0.0, 0.5, 0.4216], ["N", 0.1667, 0.8333, 0.4216], ["N", 0.0, 0.0, 0.4216], ["N", 0.1667, 0.3333, 0.4216], ["N", 0.3333, 0.6667, 0.4216], ["N", 0.3333, 0.1667, 0.4216], ["N", 0.5, 0.5, 0.4216], ["N", 0.6667, 0.8333, 0.4216], ["N", 0.5, 0.0, 0.4216], ["N", 0.6667, 0.3333, 0.4216], ["N", 0.8333, 0.6667, 0.4216], ["N", 0.8333, 0.1667, 0.4216], ["Ga", 0.0, 0.5, 0.3796], ["Ga", 0.1667, 0.8333, 0.3796], ["Ga", 0.0, 0.0, 0.3796], ["Ga", 0.1667, 0.3333, 0.3796], ["Ga", 0.3333, 0.6667, 0.3796], ["Ga", 0.3333, 0.1667, 0.3796], ["Ga", 0.5, 0.5, 0.3796], ["Ga", 0.6667, 0.8333, 0.3796], ["Ga", 0.5, 0.0, 0.3796], ["Ga", 0.6667, 0.3333, 0.3796], ["Ga", 0.8333, 0.6667, 0.3796], ["Ga", 0.8333, 0.1667, 0.3796], ["N", 0.1667, 0.6667, 0.3658], ["N", 0.3333, 1.0, 0.3658], ["N", 0.1667, 0.1667, 0.3658], ["N", 0.3333, 0.5, 0.3658], ["N", 0.5, 0.8333, 0.3658], ["N", 0.5, 0.3333, 0.3658], ["N", 0.6667, 0.6667, 0.3658], ["N", 0.8333, 1.0, 0.3658], ["N", 0.6667, 0.1667, 0.3658], ["N", 0.8333, 0.5, 0.3658], ["N", 0.0, 0.8333, 0.3658], ["N", 1.0, 0.3333, 0.3658], ["H", 0.3333, 1.0, 0.3439], ["H", 0.1667, 0.1667, 0.3439], ["H", 0.3333, 0.5, 0.3439], ["H", 0.5, 0.8333, 0.3439], ["H", 0.6667, 0.6667, 0.3439], ["H", 0.6667, 0.1667, 0.3439], ["H", 0.8333, 0.5, 0.3439], ["H", 0.0, 0.8333, 0.3439], ["H", 1.0, 0.3333, 0.3439], ["Ga", 0.9918, 0.4902, 0.9994], ["Ga", 0.1655, 0.8283, 0.0008], ["Ga", 0.9936, 0.9987, 0.9984], ["Ga", 0.1671, 0.3323, 0.0007], ["Ga", 0.3305, 0.6661, 0.0009], ["Ga", 0.3267, 0.1588, 0.0023], ["Ga", 0.5002, 0.4969, 0.0027], ["Ga", 0.6623, 0.8236, 0.9976], ["Ga", 0.4993, 0.9978, 0.9993], ["Ga", 0.6608, 0.332, 0.0037], ["Ga", 0.8361, 0.6656, 0.9962], ["Ga", 0.8312, 0.1597, 0.0023], ["N", 0.1595, 0.6575, 0.0137], ["N", 0.3327, 0.9954, 0.0145], ["N", 0.1619, 0.1637, 0.014], ["N", 0.3341, 0.5005, 0.0142], ["N", 0.4996, 0.8307, 0.0135], ["N", 0.4931, 0.3277, 0.0153], ["N", 0.6693, 0.6623, 0.0132], ["N", 0.8264, 0.991, 0.0138], ["N", 0.6643, 0.1649, 0.0143], ["N", 0.8307, 0.4993, 0.0138], ["N", 0.9988, 0.8329, 0.0125], ["N", 0.9991, 0.3291, 0.0142], ["Ga", 0.1655, 0.6652, 0.0556], ["Ga", 0.3337, 0.9991, 0.056], ["Ga", 0.1652, 0.1659, 0.0557], ["Ga", 0.3332, 0.5004, 0.0561], ["Ga", 0.5009, 0.8334, 0.0553], ["Ga", 0.4989, 0.3326, 0.0569], ["Ga", 0.6686, 0.6673, 0.0551], ["Ga", 0.8324, 0.9979, 0.0555], ["Ga", 0.6659, 0.1656, 0.0561], ["Ga", 0.834, 0.5017, 0.0556], ["Ga", 0.9992, 0.8332, 0.0547], ["Ga", 0.0002, 0.3335, 0.0559], ["N", 0.0, 0.5, 0.0695], ["N", 0.1667, 0.8333, 0.0695], ["N", 0.0, 0.0, 0.0695], ["N", 0.1667, 0.3333, 0.0695], ["N", 0.3333, 0.6667, 0.0695], ["N", 0.3333, 0.1667, 0.0695], ["N", 0.5, 0.5, 0.0695], ["N", 0.6667, 0.8333, 0.0695], ["N", 0.5, 0.0, 0.0695], ["N", 0.6667, 0.3333, 0.0695], ["N", 0.8333, 0.6667, 0.0695], ["N", 0.8333, 0.1667, 0.0695], ["Ga", 0.0, 0.5, 0.1116], ["Ga", 0.1667, 0.8333, 0.1116], ["Ga", 0.0, 0.0, 0.1116], ["Ga", 0.1667, 0.3333, 0.1116], ["Ga", 0.3333, 0.6667, 0.1116], ["Ga", 0.3333, 0.1667, 0.1116], ["Ga", 0.5, 0.5, 0.1116], ["Ga", 0.6667, 0.8333, 0.1116], ["Ga", 0.5, 0.0, 0.1116], ["Ga", 0.6667, 0.3333, 0.1116], ["Ga", 0.8333, 0.6667, 0.1116], ["Ga", 0.8333, 0.1667, 0.1116], ["N", 0.1667, 0.6667, 0.1253], ["N", 0.3333, 1.0, 0.1253], ["N", 0.1667, 0.1667, 0.1253], ["N", 0.3333, 0.5, 0.1253], ["N", 0.5, 0.8333, 0.1253], ["N", 0.5, 0.3333, 0.1253], ["N", 0.6667, 0.6667, 0.1253], ["N", 0.8333, 1.0, 0.1253], ["N", 0.6667, 0.1667, 0.1253], ["N", 0.8333, 0.5, 0.1253], ["N", 0.0, 0.8333, 0.1253], ["N", 1.0, 0.3333, 0.1253], ["Ga", 0.1667, 0.6667, 0.1674], ["Ga", 0.3333, 1.0, 0.1674], ["Ga", 0.1667, 0.1667, 0.1674], ["Ga", 0.3333, 0.5, 0.1674], ["Ga", 0.5, 0.8333, 0.1674], ["Ga", 0.5, 0.3333, 0.1674], ["Ga", 0.6667, 0.6667, 0.1674], ["Ga", 0.8333, 1.0, 0.1674], ["Ga", 0.6667, 0.1667, 0.1674], ["Ga", 0.8333, 0.5, 0.1674], ["Ga", 0.0, 0.8333, 0.1674], ["Ga", 1.0, 0.3333, 0.1674], ["N", 0.0, 0.5, 0.1811], ["N", 0.1667, 0.8333, 0.1811], ["N", 0.0, 0.0, 0.1811], ["N", 0.1667, 0.3333, 0.1811], ["N", 0.3333, 0.6667, 0.1811], ["N", 0.3333, 0.1667, 0.1811], ["N", 0.5, 0.5, 0.1811], ["N", 0.6667, 0.8333, 0.1811], ["N", 0.5, 0.0, 0.1811], ["N", 0.6667, 0.3333, 0.1811], ["N", 0.8333, 0.6667, 0.1811], ["N", 0.8333, 0.1667, 0.1811], ["Ga", 0.0, 0.5, 0.2232], ["Ga", 0.1667, 0.8333, 0.2232], ["Ga", 0.0, 0.0, 0.2232], ["Ga", 0.1667, 0.3333, 0.2232], ["Ga", 0.3333, 0.6667, 0.2232], ["Ga", 0.3333, 0.1667, 0.2232], ["Ga", 0.5, 0.5, 0.2232], ["Ga", 0.6667, 0.8333, 0.2232], ["Ga", 0.5, 0.0, 0.2232], ["Ga", 0.6667, 0.3333, 0.2232], ["Ga", 0.8333, 0.6667, 0.2232], ["Ga", 0.8333, 0.1667, 0.2232], ["N", 0.1667, 0.6667, 0.2369], ["N", 0.3333, 1.0, 0.2369], ["N", 0.1667, 0.1667, 0.2369], ["N", 0.3333, 0.5, 0.2369], ["N", 0.5, 0.8333, 0.2369], ["N", 0.5, 0.3333, 0.2369], ["N", 0.6667, 0.6667, 0.2369], ["N", 0.8333, 1.0, 0.2369], ["N", 0.6667, 0.1667, 0.2369], ["N", 0.8333, 0.5, 0.2369], ["N", 0.0, 0.8333, 0.2369], ["N", 1.0, 0.3333, 0.2369], ["H", 0.3333, 1.0, 0.2588], ["H", 0.1667, 0.1667, 0.2588], ["H", 0.3333, 0.5, 0.2588], ["H", 0.5, 0.8333, 0.2588], ["H", 0.6667, 0.6667, 0.2588], ["H", 0.6667, 0.1667, 0.2588], ["H", 0.8333, 0.5, 0.2588], ["H", 0.0, 0.8333, 0.2588], ["H", 1.0, 0.3333, 0.2588], ["La", 0.5834, 0.9014, 0.7465], ["O", 0.5006, 0.9867, 0.9599], ["O", 0.7258, 0.6482, 0.7006], ["La", 0.8232, 0.8777, 0.6751], ["O", 0.8902, 0.1198, 0.8096], ["O", 0.1987, 0.8366, 0.6428], ["O", 0.1806, 0.7076, 0.7025], ["O", 0.4844, 0.471, 0.9622], ["O", 0.0273, 0.3861, 0.7542], ["O", 0.8368, 0.8493, 0.8285], ["La", 0.6522, 0.2895, 0.88], ["La", 0.2574, 0.9098, 0.7337], ["O", 0.8186, 0.0193, 0.7151], ["O", 0.0743, 0.4224, 0.8084], ["La", 0.0245, 0.2769, 0.9242], ["O", 0.9457, 0.4506, 0.9605], ["Ga", 0.5495, 0.5755, 0.7185], ["Ga", 0.789, 0.9359, 0.7991], ["O", 0.8408, 0.1979, 0.6447], ["O", 0.9997, 0.4999, 0.6414], ["O", 0.0145, 0.0099, 0.6443], ["O", 0.8893, 0.6026, 0.7998], ["Ga", 0.8368, 0.1685, 0.8431], ["O", 0.1881, 0.3605, 0.9613], ["La", 0.1929, 0.1953, 0.6747], ["La", 0.6071, 0.4496, 0.6651], ["O", 0.3667, 0.1011, 0.7653], ["O", 0.1839, 0.8242, 0.9618], ["O", 0.6455, 0.8342, 0.6448], ["La", 0.3019, 0.6488, 0.8879], ["O", 0.4452, 0.393, 0.7026], ["O", 0.3969, 0.81, 0.8472], ["La", 0.1579, 0.0507, 0.7954], ["O", 0.4006, 0.5215, 0.9102], ["O", 0.0477, 0.8869, 0.7552], ["La", 0.1408, 0.9879, 0.9337], ["O", 0.4735, 0.9708, 0.7124], ["O", 0.7386, 0.0205, 0.8671], ["La", 0.8516, 0.3791, 0.7892], ["O", 0.1622, 0.0711, 0.847], ["Ga", 0.3505, 0.8362, 0.9421], ["O", 0.0644, 0.3548, 0.6932], ["La", 0.852, 0.6489, 0.8469], ["O", 0.7912, 0.5287, 0.8933], ["La", 0.9561, 0.9973, 0.8702], ["La", 0.2515, 0.9198, 0.8615], ["Ga", 0.1393, 0.3346, 0.7814], ["O", 0.3239, 0.7724, 0.759], ["O", 0.306, 0.5089, 0.7727], ["La", 0.6684, 0.6252, 0.924], ["O", 0.4839, 0.3099, 0.9081], ["O", 0.6816, 0.3386, 0.6365], ["Ga", 0.7776, 0.2937, 0.9503], ["O", 0.6385, 0.3242, 0.9629], ["O", 0.0162, 0.8304, 0.884], ["La", 0.3169, 0.297, 0.8684], ["O", 0.0546, 0.9947, 0.703], ["O", 0.5865, 0.3271, 0.7916], ["O", 0.5311, 0.0319, 0.6424], ["O", 0.6838, 0.2797, 0.6915], ["O", 0.1029, 0.4931, 0.9111], ["La", 0.509, 0.1013, 0.8063], ["Ga", 0.1019, 0.4374, 0.8471], ["La", 0.6865, 0.9668, 0.9269], ["O", 0.3265, 0.1553, 0.9624], ["La", 0.9994, 0.6266, 0.9224], ["O", 0.1413, 0.1637, 0.9029], ["O", 0.6565, 0.7939, 0.9588], ["O", 0.4801, 0.6932, 0.7127], ["O", 0.8045, 0.4455, 0.7434], ["O", 0.7351, 0.8091, 0.8949], ["Ga", 0.9687, 0.0056, 0.738], ["O", 0.2557, 0.2859, 0.8059], ["Ga", 0.6735, 0.1937, 0.6572], ["O", 0.9936, 0.0186, 0.9593], ["Ga", 0.346, 0.5133, 0.9471], ["O", 0.5951, 0.8614, 0.801], ["O", 0.817, 0.662, 0.6433], ["La", 0.2295, 0.5513, 0.7289], ["O", 0.2329, 0.8186, 0.9102], ["La", 0.5616, 0.2875, 0.7407], ["O", 0.3302, 0.6644, 0.9604], ["O", 0.4455, 0.1579, 0.853], ["Ga", 0.0196, 0.3568, 0.6557], ["La", 0.4248, 0.8214, 0.6702], ["O", 0.3735, 0.2459, 0.6427], ["O", 0.9993, 0.2681, 0.8655], ["La", 0.84, 0.6681, 0.7565], ["La", 0.2655, 0.6918, 0.8065], ["O", 0.8207, 0.1602, 0.9629], ["O", 0.6749, 0.1488, 0.7613], ["O", 0.147, 0.3195, 0.6396], ["O", 0.0979, 0.6036, 0.8527], ["La", 0.4781, 0.4673, 0.7998], ["O", 0.4756, 0.8383, 0.912], ["O", 0.2537, 0.9032, 0.812], ["O", 0.3239, 0.6385, 0.642], ["O", 0.294, 0.4935, 0.8503], ["La", 0.0244, 0.6876, 0.6685], ["La", 0.8551, 0.25, 0.7216], ["O", 0.7428, 0.2616, 0.8347], ["O", 0.6069, 0.5654, 0.843], ["O", 0.8065, 0.884, 0.7626], ["O", 0.8512, 0.6648, 0.9566], ["La", 0.5972, 0.7847, 0.8517], ["Ga", 0.4737, 0.3043, 0.9466], ["O", 0.5881, 0.5365, 0.7545], ["O", 0.0831, 0.1671, 0.7589], ["O", 0.7717, 0.2353, 0.9136]]}, "definitions": "The barrier for holes is the channel's valence edge less the insulator's, and that for electrons is the insulator's conduction edge less the channel's. By our own rule, the glass's valence edge passes over one filled level for every 20 anions, which in oxides usually puts it 0.2 to 0.7 eV under the highest, and with nitrogen can put it further. Its conduction edge passes over up to as many empty levels that are spread over fewer than ten atoms.", "run_times": ["r²SCAN and HSE06 on the channel's crystal (4 atoms): 11 s on 16 vCPUs (Intel Xeon).", "melt, quench and vibrations of the glass with PET-MAD, 6 runs (100 atoms): 1,603 to 2,159 s each on 4 vCPUs (AMD EPYC).", "r²SCAN relaxation of the glass in the DFT code, 6 runs (100 atoms): 119 to 457 s each on 16 vCPUs (AMD EPYC, Intel Xeon).", "levels of the glass in the DFT code, once with HSE06 and twice with dielectric-dependent PBE0, 6 runs (100 atoms): 349 to 1,596 s each on 16 vCPUs (AMD EPYC, Intel Xeon).", "melt and quench of the insulator on the channel with PET-MAD, 10 runs (277 atoms): 1,409 to 2,857 s each on 16 vCPUs (AMD EPYC).", "r²SCAN relaxation of the stack in the DFT code, 10 runs (367 atoms): 384 to 1,024 s each on 16 vCPUs (AMD EPYC, Intel Xeon)."]}